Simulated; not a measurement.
{"material": "MoIr on InGaAs₂(001)", "family": "metallic compounds on III–V and II–VI semiconductors", "design": {"semiconductor": "InGaAs2", "face": "(001)", "contact": "MoIr"}, "name": "MoIr on InGaAs₂(001)", "semiconductor": "InGaAs2", "semiconductor_face": "(001)", "contact": "MoIr", "contact_structure": "relaxed from COD 1523679", "contact_space_group": "Pmma", "spin": "none, so any magnetic order is left out", "terminating_element": null, "segregated_element": null, "method": "Periodic cells of alternating semiconductor and contact, each with two interfaces and its own orientation of the contact, which takes the strain. The learned potential PET-MAD chose each cell's endings and arrangement. Our DFT code then relaxed all but the semiconductor's middle in r²SCAN (PAW, 480 eV). A barrier joins r²SCAN's Fermi level to the bulk's HSE06 band edges through the electrostatic potential in that middle, with spin–orbit coupling in the valence edge. It and the interface energy are means of the cell's two interfaces. The interface energy is against the bulk semiconductor and the strained contact, whose strain energy is the learned potential's, at the chemical potentials given, which are in the middle of any range that is left free, and against the pure element for any added atoms. That with no reservoir has each cell at the potentials that favour it least, of those that the two crystals allow with the difference between the two mixed elements held as given. A relaxation has settled once its forces are under 0.12 eV/Å and the next step promises under 0.03 eV, or once they are under 0.35 eV/Å and two steps have gained under 0.03 eV.", "check_against_measurements": {"summary": "This method failed its comparison with measurements on such contacts. Against 47 published barriers of cleanly laid contacts on III–V crystals, nearly all pure metals and two on an antimony-covered face, it was 0.30 eV off (root mean square), and 0.19 eV too low on average. The difference between two contacts on one crystal was 0.22 eV off, which is worse than the 0.17 eV of predicting none, though the difference between two semiconductors under one metal did beat that. These compounds, the ordered alloys and interface energies are unchecked. So these values are this method's, and aren't known to be a real contact's.", "properties": {}}, "notes": ["arsenic's chemical potential is against its layers as r²SCAN relaxed them, which lie much further apart than in grey arsenic", "every interface is clean and at 0 K; the search lets the outer 3 to 4 Å of each crystal mix, which for a reactive metal can take up most or all of the contact, as that may be only 11 Å thick", "the search is short and can miss the lowest arrangement, and the barriers have no image lowering or band bending", "the k-mesh is shifted to leave out the zone's centre, so states at a band's very edge aren't sampled; a negative barrier means that the Fermi level lies in the band, and its size is rough", "VASP supplied the band edges' small steps from the k-mesh to the true extrema, and the spin–orbit shift", "the two mixed elements' chemical potentials differ as the energies of formation of InAs and GaAs do, or as nearly as the contact allows", "InGaAs₂ is an ordered crystal, which stands for the alloy with equal parts"], "caution": "Some of these results are doubtful; see the notes after them.", "electron_barrier_eV": -0.03, "hole_barrier_eV": 0.55, "hse06_band_gap_eV": 0.52, "interface_energy_J_per_m2": 1.37, "interface_energy_with_no_reservoir_J_per_m2": 1.62, "values_are": "means over the cells", "cells_without_a_result": 0, "barrier_standard_error_eV": 0.09, "barrier_standard_error_is": "from these cells' scatter", "chemical_potentials_against_the_elements_eV": {"In": -0.36, "Ga": -0.49, "As": -0.36, "Mo": -0.34, "Ir": -0.34}, "cells": [{"contact_face": "(101)", "contact_strains_percent": [0.4, -4.8], "area_angstrom2": 103.5, "formula": "As55Ga24In24Ir63Mo48", "electron_barrier_eV": 0.03, "hole_barrier_eV": 0.49, "interface_energy_J_per_m2": 1.31, "rough_electron_barriers_at_the_semiconductors_upper_and_lower_faces_from_the_field_in_its_middle_eV": [-0.11, 0.17], "k_mesh": [4, 2, 1], "largest_force_eV_per_angstrom": 0.119, "relaxation_settled": true, "thickest_mixed_layer_angstrom": 1.1, "contact_atoms": 111, "contact_atoms_over_3.6_angstrom_from_the_semiconductors": 71, "structure_from_the_learned_potential": {"lattice_angstrom": [[8.308, 0.0, 0.0], [0.0, 12.462, 0.0], [-0.31, 0.384, 40.123]], "species": ["Mo", "Mo", "Mo", "Mo", "Mo", "Mo", "Mo", "Mo", "Mo", "Mo", "Mo", "Mo", "Ir", "Ir", "Ir", "Ir", "Ir", "Ir", "Ir", "Ir", "Ir", "Ir", "Ir", "Ir", "As", "As", "As", "Ir", "As", "As", "As", "In", "In", "As", "In", "In", "In", "As", "As", "As", "As", "In", "As", "Ga", "Ga", "Ga", "Ga", "Ga", "Ga", "As", "As", "As", "As", "As", "As", "As", "In", "In", "In", "In", "In", "In", "As", "As", "As", "As", "As", "As", "Ga", "Ga", "Ga", "Ga", "Ga", "Ga", "As", "As", "As", "As", "As", "As", "In", "In", "In", "In", "In", "In", "As", "As", "As", "As", "As", "As", "Ga", "Ga", "Ga", "Ga", "Ga", "Ga", "As", "As", "As", "As", "As", "As", "In", "In", "In", "In", "In", "In", "As", "As", "As", "As", "As", "As", "Ga", "Ga", "Ga", "Ir", "As", "As", "As", "Ga", "Ga", "As", "Ir", "Ga", "As", "As", "Ir", "Ir", "Ir", "Ir", "Ir", "Ir", "Ir", "Ir", "Ir", "Ir", "Ir", "Ir", "Mo", "Mo", "Mo", "Mo", "Mo", "Mo", "Mo", "Mo", "Mo", "Mo", "Mo", "Mo", "Ir", "Ir", "Ir", "Ir", "Ir", "Ir", "Ir", "Ir", "Ir", "Ir", "Ir", "Ir", "Mo", "Mo", "Mo", "Mo", "Mo", "Mo", "Mo", "Mo", "Mo", "Mo", "Mo", "Mo", "Ir", "Ir", "Ir", "Ir", "Ir", "Ir", "Ir", "Ir", "Ir", "Ir", "Ir", "Ir", "Mo", "Mo", "Mo", "Mo", "Mo", "Mo", "Mo", "Mo", "Mo", "Mo", "Mo", "Mo", "Ir", "Ir", "Ir", "Ir", "Ir", "Ir", "Ir", "Ir", "Ir", "Ir", "Ir", "Ir"], "cartesian_positions_angstrom": [[1.534, 3.145, -15.412], [1.506, 9.403, -15.401], [7.024, 3.146, -15.401], [4.256, 3.157, -15.377], [7.043, 9.42, -15.368], [4.284, 9.39, -15.348], [7.043, 0.626, -15.033], [1.502, 6.858, -14.983], [4.256, 0.628, -15.004], [1.527, 0.593, -15.025], [4.309, 6.827, -14.958], [7.029, 6.83, -14.916], [0.15, 4.824, -13.891], [2.87, 4.899, -13.83], [0.131, 11.172, -13.825], [2.926, 11.105, -13.844], [5.664, 4.772, -13.799], [5.681, 11.23, -13.729], [2.833, 2.213, -13.249], [0.125, 2.107, -13.289], [5.719, 8.47, -13.26], [0.111, 8.508, -13.224], [2.907, 8.409, -13.185], [5.646, 2.053, -13.05], [3.978, 0.292, -12.238], [7.211, 0.153, -12.192], [1.354, 6.469, -12.271], [7.082, 6.404, -12.134], [4.109, 3.885, -11.965], [1.53, 10.226, -12.044], [7.228, 3.938, -11.934], [4.298, 6.671, -11.597], [4.606, 10.086, -11.416], [7.113, 8.641, -11.152], [1.63, 2.064, -10.8], [6.074, 1.944, -10.173], [6.672, 6.206, -9.47], [-0.022, 2.073, -8.711], [4.145, 6.237, -8.84], [3.832, 2.061, -8.854], [4.24, 10.398, -8.765], [1.736, 10.395, -9.359], [0.683, 6.261, -8.492], [-0.061, -0.004, -7.254], [8.376, 4.209, -7.254], [8.34, 8.281, -7.178], [4.104, 12.577, -7.348], [4.141, 4.085, -7.403], [4.197, 8.262, -7.361], [7.706, 10.367, -8.49], [6.153, 0.03, -5.928], [6.226, 4.146, -5.982], [6.216, 8.29, -5.906], [2.053, 12.458, -5.94], [2.142, 4.13, -5.911], [2.16, 8.332, -5.909], [6.231, 10.385, -4.323], [6.231, 2.077, -4.323], [6.231, 6.231, -4.323], [2.077, 10.385, -4.323], [2.077, 2.077, -4.323], [2.077, 6.231, -4.323], [0.0, 10.385, -2.726], [8.308, 2.077, -2.726], [8.308, 6.231, -2.726], [4.154, 10.385, -2.726], [4.154, 2.077, -2.726], [4.154, 6.231, -2.726], [0.0, 0.0, -1.363], [8.308, 4.154, -1.363], [8.308, 8.308, -1.363], [4.154, 12.462, -1.363], [4.154, 4.154, -1.363], [4.154, 8.308, -1.363], [6.231, 0.0, 0.0], [6.231, 4.154, 0.0], [6.231, 8.308, 0.0], [2.077, 12.462, 0.0], [2.077, 4.154, 0.0], [2.077, 8.308, 0.0], [6.231, 10.385, 1.597], [6.231, 2.077, 1.597], [6.231, 6.231, 1.597], [2.077, 10.385, 1.597], [2.077, 2.077, 1.597], [2.077, 6.231, 1.597], [0.0, 10.385, 3.195], [8.308, 2.077, 3.195], [8.308, 6.231, 3.195], [4.154, 10.385, 3.195], [4.154, 2.077, 3.195], [4.154, 6.231, 3.195], [0.0, 0.0, 4.557], [8.308, 4.154, 4.557], [8.308, 8.308, 4.557], [4.154, 12.462, 4.557], [4.154, 4.154, 4.557], [4.154, 8.308, 4.557], [6.279, 0.168, 5.948], [6.241, 4.14, 6.012], [6.22, 8.322, 5.868], [2.073, 12.484, 5.87], [2.083, 4.09, 5.998], [2.04, 8.157, 5.936], [1.925, 10.343, 7.301], [6.341, 10.458, 7.333], [6.066, 6.288, 7.502], [2.373, 1.982, 7.597], [1.795, 6.111, 7.676], [6.349, 2.168, 7.798], [4.121, 10.644, 8.635], [3.973, 6.089, 9.131], [8.301, 10.19, 9.061], [0.345, 2.018, 9.216], [7.957, 6.622, 9.324], [4.319, 1.588, 9.452], [4.096, 8.462, 9.541], [0.181, 12.281, 10.188], [4.306, 11.742, 10.8], [8.27, 8.51, 10.849], [6.72, 4.081, 10.883], [2.319, 8.813, 11.198], [5.863, 8.762, 11.247], [0.953, 2.73, 11.532], [4.155, 6.198, 11.666], [4.0, 2.729, 11.691], [6.777, 6.359, 11.648], [1.041, 6.254, 11.819], [2.074, 12.318, 11.809], [6.771, 0.036, 12.042], [2.575, 4.526, 12.827], [5.347, 10.608, 12.864], [5.406, 4.31, 12.953], [8.06, 4.31, 12.981], [8.139, 10.486, 12.964], [2.581, 10.33, 13.041], [2.633, 7.622, 13.347], [2.514, 1.707, 13.376], [5.332, 1.609, 13.482], [5.393, 7.88, 13.501], [8.137, 7.869, 13.531], [8.06, 1.645, 13.54], [1.206, 12.109, 14.586], [6.735, 5.918, 14.641], [3.922, 12.13, 14.607], [6.743, 12.104, 14.68], [4.048, 5.894, 14.716], [1.151, 5.899, 14.732], [3.962, 3.339, 15.068], [4.0, 9.559, 15.063], [1.172, 3.344, 15.083], [6.743, 9.572, 15.066], [6.722, 3.328, 15.103], [1.219, 9.541, 15.097], [8.125, 1.388, 16.302], [8.118, 7.638, 16.332], [5.335, 1.392, 16.279], [5.362, 7.632, 16.322], [2.572, 1.403, 16.256], [2.598, 7.624, 16.287], [8.133, 11.212, 16.791], [8.108, 4.999, 16.839], [5.336, 11.218, 16.788], [5.357, 4.997, 16.841], [2.581, 11.229, 16.793], [2.584, 4.999, 16.831], [6.738, 9.28, 17.996], [6.736, 3.032, 17.985], [3.967, 9.268, 17.996], [3.966, 3.039, 17.974], [1.207, 9.267, 18.001], [1.196, 3.043, 17.979], [6.733, 0.47, 18.454], [6.736, 6.709, 18.488], [3.961, 0.475, 18.444], [3.967, 6.707, 18.478], [1.206, 0.474, 18.448], [1.204, 6.705, 18.477], [8.123, 10.99, 19.636], [8.121, 4.754, 19.656], [5.35, 10.989, 19.636], [5.35, 4.752, 19.656], [2.584, 10.986, 19.639], [2.583, 4.754, 19.656], [8.121, 8.363, 20.166], [8.118, 2.123, 20.146], [5.352, 8.364, 20.166], [5.349, 2.124, 20.142], [2.584, 8.361, 20.167], [2.582, 2.125, 20.141], [6.736, 6.41, 21.348], [6.734, 0.174, 21.33], [3.973, 6.411, 21.344], [3.97, 0.172, 21.325], [1.198, 6.412, 21.346], [1.202, 0.173, 21.324], [6.737, 10.076, 21.811], [6.735, 3.839, 21.821], [3.974, 10.072, 21.81], [3.968, 3.843, 21.821], [1.197, 10.067, 21.814], [1.199, 3.843, 21.809], [8.111, 8.13, 23.007], [8.126, 1.885, 22.967], [5.356, 8.129, 23.012], [5.345, 1.885, 22.964], [2.596, 8.131, 23.01], [2.583, 1.878, 22.953], [8.12, 5.484, 23.493], [8.118, 11.714, 23.499], [5.351, 5.488, 23.51], [5.344, 11.712, 23.507], [2.584, 5.493, 23.494], [2.595, 11.705, 23.485]]}, "structure_relaxed_in_r2scan": {"lattice_angstrom": [[8.308, 0.0, 0.0], [0.0, 12.462, 0.0], [-0.352, 0.318, 40.179]], "species": ["Mo", "Mo", "Mo", "Mo", "Mo", "Mo", "Mo", "Mo", "Mo", "Mo", "Mo", "Mo", "Ir", "Ir", "Ir", "Ir", "Ir", "Ir", "Ir", "Ir", "Ir", "Ir", "Ir", "Ir", "As", "As", "As", "Ir", "As", "As", "As", "In", "In", "As", "In", "In", "In", "As", "As", "As", "As", "In", "As", "Ga", "Ga", "Ga", "Ga", "Ga", "Ga", "As", "As", "As", "As", "As", "As", "As", "In", "In", "In", "In", "In", "In", "As", "As", "As", "As", "As", "As", "Ga", "Ga", "Ga", "Ga", "Ga", "Ga", "As", "As", "As", "As", "As", "As", "In", "In", "In", "In", "In", "In", "As", "As", "As", "As", "As", "As", "Ga", "Ga", "Ga", "Ga", "Ga", "Ga", "As", "As", "As", "As", "As", "As", "In", "In", "In", "In", "In", "In", "As", "As", "As", "As", "As", "As", "Ga", "Ga", "Ga", "Ir", "As", "As", "As", "Ga", "Ga", "As", "Ir", "Ga", "As", "As", "Ir", "Ir", "Ir", "Ir", "Ir", "Ir", "Ir", "Ir", "Ir", "Ir", "Ir", "Ir", "Mo", "Mo", "Mo", "Mo", "Mo", "Mo", "Mo", "Mo", "Mo", "Mo", "Mo", "Mo", "Ir", "Ir", "Ir", "Ir", "Ir", "Ir", "Ir", "Ir", "Ir", "Ir", "Ir", "Ir", "Mo", "Mo", "Mo", "Mo", "Mo", "Mo", "Mo", "Mo", "Mo", "Mo", "Mo", "Mo", "Ir", "Ir", "Ir", "Ir", "Ir", "Ir", "Ir", "Ir", "Ir", "Ir", "Ir", "Ir", "Mo", "Mo", "Mo", "Mo", "Mo", "Mo", "Mo", "Mo", "Mo", "Mo", "Mo", "Mo", "Ir", "Ir", "Ir", "Ir", "Ir", "Ir", "Ir", "Ir", "Ir", "Ir", "Ir", "Ir"], "cartesian_positions_angstrom": [[1.562, 3.195, -15.471], [1.582, 9.49, -15.396], [7.101, 3.164, -15.458], [4.304, 3.167, -15.44], [7.118, 9.514, -15.413], [4.311, 9.501, -15.362], [7.055, 0.641, -15.192], [1.582, 6.924, -14.988], [4.38, 0.646, -15.186], [1.532, 0.654, -15.256], [4.349, 6.909, -14.964], [7.083, 6.877, -14.964], [0.171, 4.847, -13.936], [2.923, 4.864, -13.883], [0.177, 11.317, -13.844], [2.921, 11.362, -13.867], [5.734, 4.697, -13.818], [5.701, 11.438, -13.578], [2.909, 1.927, -13.346], [0.167, 1.919, -13.366], [5.797, 8.618, -13.362], [0.167, 8.592, -13.263], [2.995, 8.622, -13.226], [5.71, 1.826, -13.086], [4.079, 0.171, -12.022], [7.319, 0.067, -12.014], [1.418, 6.479, -12.365], [7.062, 6.465, -12.242], [4.134, 3.699, -12.087], [1.586, 10.324, -12.058], [7.304, 3.856, -12.015], [4.314, 6.617, -11.839], [4.653, 9.95, -11.301], [7.138, 8.651, -11.164], [1.634, 2.006, -10.857], [6.047, 1.976, -10.15], [6.568, 6.194, -9.575], [-0.018, 2.076, -8.702], [4.044, 6.21, -8.881], [3.805, 2.081, -8.802], [4.234, 10.366, -8.687], [1.742, 10.43, -9.378], [0.596, 6.255, -8.59], [-0.065, -0.018, -7.252], [8.371, 4.228, -7.28], [8.297, 8.267, -7.218], [4.093, 12.575, -7.33], [4.127, 4.133, -7.393], [4.153, 8.2, -7.347], [7.707, 10.379, -8.507], [6.151, 0.031, -5.915], [6.224, 4.15, -5.977], [6.19, 8.282, -5.901], [2.041, 12.459, -5.921], [2.122, 4.139, -5.902], [2.108, 8.32, -5.908], [6.231, 10.385, -4.323], [6.231, 2.077, -4.323], [6.231, 6.231, -4.323], [2.077, 10.385, -4.323], [2.077, 2.077, -4.323], [2.077, 6.231, -4.323], [0.0, 10.385, -2.726], [8.308, 2.077, -2.726], [8.308, 6.231, -2.726], [4.154, 10.385, -2.726], [4.154, 2.077, -2.726], [4.154, 6.231, -2.726], [0.0, 0.0, -1.363], [8.308, 4.154, -1.363], [8.308, 8.308, -1.363], [4.154, 12.462, -1.363], [4.154, 4.154, -1.363], [4.154, 8.308, -1.363], [6.231, 0.0, 0.0], [6.231, 4.154, 0.0], [6.231, 8.308, 0.0], [2.077, 12.462, 0.0], [2.077, 4.154, 0.0], [2.077, 8.308, 0.0], [6.231, 10.385, 1.597], [6.231, 2.077, 1.597], [6.231, 6.231, 1.597], [2.077, 10.385, 1.597], [2.077, 2.077, 1.597], [2.077, 6.231, 1.597], [0.0, 10.385, 3.195], [8.308, 2.077, 3.195], [8.308, 6.231, 3.195], [4.154, 10.385, 3.195], [4.154, 2.077, 3.195], [4.154, 6.231, 3.195], [0.0, 0.0, 4.557], [8.308, 4.154, 4.557], [8.308, 8.308, 4.557], [4.154, 12.462, 4.557], [4.154, 4.154, 4.557], [4.154, 8.308, 4.557], [6.276, 0.167, 5.933], [6.239, 4.172, 6.008], [6.214, 8.304, 5.868], [2.069, 12.48, 5.867], [2.088, 4.127, 5.997], [2.034, 8.136, 5.934], [1.89, 10.326, 7.301], [6.332, 10.451, 7.319], [6.055, 6.305, 7.553], [2.403, 1.998, 7.561], [1.804, 6.128, 7.746], [6.393, 2.174, 7.762], [4.103, 10.603, 8.594], [3.984, 6.115, 9.198], [8.265, 10.191, 9.052], [0.382, 2.083, 9.181], [7.93, 6.616, 9.372], [4.348, 1.579, 9.402], [4.097, 8.482, 9.634], [0.185, 12.32, 10.066], [4.281, 11.78, 10.722], [8.209, 8.545, 10.892], [6.729, 4.083, 10.904], [2.272, 8.784, 11.223], [5.842, 8.892, 11.324], [0.97, 2.747, 11.538], [4.216, 6.226, 11.791], [3.998, 2.724, 11.676], [6.783, 6.35, 11.728], [1.035, 6.29, 11.909], [1.996, 12.282, 11.821], [6.857, 0.146, 11.943], [2.592, 4.525, 12.888], [5.34, 10.85, 12.826], [5.42, 4.247, 12.983], [8.076, 4.287, 13.011], [8.146, 10.563, 12.987], [2.59, 10.324, 13.04], [2.651, 7.629, 13.409], [2.505, 1.693, 13.33], [5.3, 1.478, 13.445], [5.421, 7.917, 13.539], [8.137, 7.897, 13.556], [8.088, 1.589, 13.564], [1.228, 12.091, 14.663], [6.745, 5.929, 14.645], [3.887, 12.105, 14.704], [6.762, 12.111, 14.745], [4.05, 5.864, 14.742], [1.166, 5.876, 14.747], [3.953, 3.307, 15.067], [3.99, 9.538, 15.069], [1.211, 3.327, 15.084], [6.768, 9.576, 15.047], [6.731, 3.271, 15.092], [1.245, 9.512, 15.075], [8.139, 1.376, 16.328], [8.13, 7.629, 16.358], [5.348, 1.375, 16.312], [5.373, 7.632, 16.351], [2.581, 1.365, 16.307], [2.609, 7.626, 16.325], [8.146, 11.18, 16.801], [8.12, 4.974, 16.811], [5.352, 11.177, 16.802], [5.372, 4.971, 16.822], [2.589, 11.176, 16.814], [2.594, 4.977, 16.811], [6.752, 9.248, 18.035], [6.745, 3.017, 18.004], [3.973, 9.239, 18.04], [3.978, 3.028, 17.994], [1.208, 9.235, 18.049], [1.2, 3.034, 18.011], [6.746, 0.465, 18.434], [6.747, 6.702, 18.467], [3.974, 0.465, 18.447], [3.981, 6.699, 18.468], [1.211, 0.467, 18.45], [1.215, 6.701, 18.466], [8.136, 10.967, 19.647], [8.133, 4.76, 19.668], [5.362, 10.969, 19.638], [5.364, 4.76, 19.663], [2.592, 10.971, 19.653], [2.596, 4.76, 19.663], [8.133, 8.326, 20.177], [8.129, 2.109, 20.136], [5.363, 8.326, 20.178], [5.358, 2.112, 20.132], [2.596, 8.328, 20.182], [2.594, 2.111, 20.132], [6.742, 6.397, 21.409], [6.744, 0.143, 21.315], [3.982, 6.392, 21.392], [3.976, 0.149, 21.305], [1.211, 6.391, 21.397], [1.212, 0.151, 21.311], [6.755, 10.044, 21.78], [6.741, 3.863, 21.785], [3.978, 10.043, 21.785], [3.981, 3.856, 21.792], [1.199, 10.042, 21.794], [1.212, 3.852, 21.786], [8.127, 8.133, 23.083], [8.118, 1.898, 22.912], [5.362, 8.136, 23.081], [5.356, 1.891, 22.915], [2.608, 8.129, 23.08], [2.6, 1.892, 22.921], [8.13, 5.465, 23.508], [8.129, 11.695, 23.452], [5.359, 5.476, 23.538], [5.362, 11.682, 23.449], [2.598, 5.458, 23.52], [2.601, 11.694, 23.437]]}}, {"contact_face": "(100)", "contact_strains_percent": [5.9, 2.2], "area_angstrom2": 86.3, "formula": "As45Ga22In22Ir48Mo48", "electron_barrier_eV": -0.27, "hole_barrier_eV": 0.79, "interface_energy_J_per_m2": 1.33, "rough_electron_barriers_at_the_semiconductors_upper_and_lower_faces_from_the_field_in_its_middle_eV": [-0.2, -0.35], "k_mesh": [6, 2, 1], "largest_force_eV_per_angstrom": 0.079, "relaxation_settled": true, "thickest_mixed_layer_angstrom": 0.0, "contact_atoms": 96, "contact_atoms_over_3.6_angstrom_from_the_semiconductors": 72, "structure_from_the_learned_potential": {"lattice_angstrom": [[4.154, 4.154, 0.0], [-12.462, 8.308, 0.0], [-1.976, 1.602, 42.267]], "species": ["Mo", "Ir", "Ir", "Mo", "Ir", "Mo", "Mo", "Mo", "Ir", "Ir", "Mo", "Ir", "Mo", "Ir", "Mo", "Ir", "Ir", "Mo", "Mo", "Ir", "Mo", "Ir", "Mo", "Ir", "As", "As", "As", "As", "As", "Ga", "In", "In", "In", "In", "As", "As", "As", "As", "As", "In", "In", "Ga", "Ga", "Ga", "Ga", "Ga", "As", "As", "As", "As", "As", "In", "In", "In", "In", "In", "As", "As", "As", "As", "As", "Ga", "Ga", "Ga", "Ga", "Ga", "As", "As", "As", "As", "As", "In", "In", "In", "In", "In", "As", "As", "As", "As", "As", "Ga", "Ga", "Ga", "Ga", "Ga", "As", "As", "As", "As", "As", "In", "In", "In", "In", "In", "As", "As", "As", "As", "As", "Ga", "Ga", "Ga", "In", "Ga", "Ga", "Ga", "As", "As", "As", "As", "As", "Ir", "Ir", "Mo", "Mo", "Mo", "Ir", "Ir", "Ir", "Mo", "Mo", "Ir", "Mo", "Ir", "Mo", "Ir", "Ir", "Mo", "Mo", "Ir", "Mo", "Mo", "Ir", "Ir", "Mo", "Mo", "Mo", "Mo", "Mo", "Mo", "Mo", "Ir", "Ir", "Ir", "Ir", "Ir", "Ir", "Ir", "Ir", "Ir", "Ir", "Ir", "Ir", "Mo", "Mo", "Mo", "Mo", "Mo", "Mo", "Mo", "Mo", "Mo", "Mo", "Mo", "Mo", "Ir", "Ir", "Ir", "Ir", "Ir", "Ir", "Ir", "Ir", "Ir", "Ir", "Ir", "Ir", "Mo", "Mo", "Mo", "Mo", "Mo", "Mo"], "cartesian_positions_angstrom": [[-5.069, 6.294, -15.671], [-4.364, 3.502, -15.706], [-2.992, 8.377, -15.699], [-2.312, 5.593, -15.676], [1.16, 2.175, -15.671], [3.238, 4.236, -15.656], [-10.552, 7.67, -15.609], [-7.859, 6.978, -15.581], [-8.497, 9.714, -15.627], [-5.751, 9.083, -15.614], [0.496, 4.91, -15.61], [-1.591, 2.834, -15.632], [-9.729, 10.96, -13.663], [-3.45, 6.742, -13.565], [-5.572, 4.612, -13.678], [-11.776, 8.86, -13.565], [-0.762, 6.018, -13.522], [-2.758, 4.021, -13.614], [-4.168, 9.457, -13.516], [-6.228, 7.341, -13.477], [0.033, 3.366, -13.508], [2.095, 5.333, -13.418], [-6.957, 10.242, -13.441], [-9.026, 8.169, -13.311], [-2.74, 8.159, -11.583], [-10.776, 7.831, -11.586], [-5.788, 8.919, -11.59], [-1.384, 4.594, -11.538], [1.846, 3.705, -11.483], [-8.789, 9.983, -11.387], [-3.395, 2.434, -11.324], [-4.458, 5.638, -11.343], [-0.183, 1.686, -11.192], [-7.692, 6.853, -11.236], [-8.75, 10.308, -8.767], [-4.535, 6.163, -8.689], [0.52, 6.32, -8.664], [-7.919, 6.339, -8.613], [-0.581, 2.065, -8.637], [-6.256, 10.39, -9.304], [-2.01, 6.43, -9.376], [-8.339, 8.367, -7.242], [-4.046, 4.182, -7.244], [-4.115, 8.3, -7.322], [-0.086, 0.045, -7.376], [0.107, 4.087, -7.404], [-10.45, 8.285, -5.96], [-6.186, 4.124, -5.946], [-6.208, 8.346, -5.942], [2.078, 4.12, -5.922], [-1.964, 4.202, -5.939], [-6.231, 10.385, -4.323], [-2.077, 6.231, -4.323], [-6.231, 6.231, -4.323], [-10.385, 10.385, -4.323], [-2.077, 2.077, -4.323], [-8.308, 6.231, -2.726], [0.0, 6.231, -2.726], [-4.154, 6.231, -2.726], [-8.308, 10.385, -2.726], [0.0, 2.077, -2.726], [-8.308, 8.308, -1.363], [-4.154, 4.154, -1.363], [-4.154, 8.308, -1.363], [0.0, 0.0, -1.363], [0.0, 4.154, -1.363], [-10.385, 8.308, 0.0], [-6.231, 4.154, 0.0], [-6.231, 8.308, 0.0], [2.077, 4.154, 0.0], [-2.077, 4.154, 0.0], [-6.231, 10.385, 1.597], [-2.077, 6.231, 1.597], [-6.231, 6.231, 1.597], [-10.385, 10.385, 1.597], [-2.077, 2.077, 1.597], [-8.308, 6.231, 3.195], [0.0, 6.231, 3.195], [-4.154, 6.231, 3.195], [-8.308, 10.385, 3.195], [0.0, 2.077, 3.195], [-8.308, 8.308, 4.557], [-4.154, 4.154, 4.557], [-4.154, 8.308, 4.557], [0.0, 0.0, 4.557], [0.0, 4.154, 4.557], [-10.401, 8.274, 5.929], [-6.251, 4.088, 5.941], [-6.209, 8.337, 5.943], [2.089, 4.259, 5.947], [-2.072, 4.213, 5.929], [1.945, 2.112, 7.391], [-6.209, 6.204, 7.434], [-6.218, 10.392, 7.589], [-2.169, 2.228, 7.6], [-1.934, 6.216, 7.65], [-8.445, 10.204, 8.966], [-4.216, 5.83, 9.086], [-8.202, 6.323, 9.141], [0.015, 2.277, 9.158], [0.08, 5.789, 9.222], [-4.128, 8.133, 9.746], [3.946, 4.149, 9.828], [0.152, 6.798, 11.41], [-8.48, 9.409, 11.453], [-4.653, 5.578, 11.556], [0.315, 2.69, 11.618], [-7.818, 6.438, 11.64], [2.263, 4.557, 11.663], [-2.51, 7.72, 11.651], [-1.757, 4.618, 11.683], [-11.165, 7.992, 11.755], [-5.612, 8.487, 11.733], [-3.539, 4.319, 13.429], [-6.331, 5.195, 13.474], [-1.474, 6.399, 13.565], [-0.135, 0.9, 13.622], [-4.254, 7.21, 13.6], [1.984, 3.022, 13.616], [-7.68, 10.711, 13.674], [-4.973, 9.98, 13.65], [-7.06, 7.908, 13.717], [1.301, 5.732, 13.729], [-0.798, 3.655, 13.686], [-9.83, 8.554, 13.79], [-2.664, 7.639, 15.702], [-4.734, 5.551, 15.686], [-4.079, 2.801, 15.725], [-10.996, 9.71, 15.805], [-8.887, 11.802, 15.772], [-7.477, 6.252, 15.746], [-5.441, 8.307, 15.779], [-2.007, 4.865, 15.736], [0.805, 4.165, 15.772], [-1.307, 2.058, 15.802], [-8.198, 9.043, 15.825], [-10.262, 6.947, 15.807], [-0.13, 0.947, 17.982], [-9.806, 8.576, 17.978], [1.241, 5.806, 17.949], [-1.508, 6.49, 17.913], [-4.26, 7.17, 17.907], [-7.031, 7.865, 17.956], [1.99, 3.086, 17.969], [-7.703, 10.713, 17.979], [-0.788, 3.784, 17.935], [-3.555, 4.461, 17.92], [-6.303, 5.15, 17.914], [-4.916, 10.0, 17.953], [-11.0, 9.693, 20.123], [-8.223, 8.995, 20.114], [-1.312, 2.079, 20.108], [-4.08, 2.764, 20.095], [-2.688, 7.609, 20.085], [-5.451, 8.295, 20.096], [0.802, 4.192, 20.109], [-8.888, 11.808, 20.132], [-1.962, 4.879, 20.092], [-4.728, 5.57, 20.089], [-7.488, 6.257, 20.1], [-10.26, 6.956, 20.116], [-0.124, 0.959, 22.287], [-9.813, 8.573, 22.284], [1.263, 5.802, 22.286], [-1.504, 6.49, 22.258], [-4.273, 7.18, 22.259], [-7.049, 7.882, 22.274], [1.988, 3.08, 22.292], [-7.706, 10.695, 22.29], [-0.781, 3.769, 22.286], [-3.547, 4.458, 22.263], [-6.317, 5.149, 22.265], [-4.935, 10.006, 22.276], [-10.999, 9.68, 24.453], [-8.242, 9.001, 24.454], [-1.297, 2.06, 24.453], [-4.076, 2.767, 24.426], [-2.688, 7.587, 24.412], [-5.465, 8.294, 24.408], [0.819, 4.18, 24.448], [-8.886, 11.813, 24.461], [-1.966, 4.894, 24.422], [-4.724, 5.563, 24.411], [-7.502, 6.267, 24.414], [-10.282, 6.973, 24.441]]}, "structure_relaxed_in_r2scan": {"lattice_angstrom": [[4.154, 4.154, 0.0], [-12.462, 8.308, 0.0], [-1.951, 1.595, 42.217]], "species": ["Mo", "Ir", "Ir", "Mo", "Ir", "Mo", "Mo", "Mo", "Ir", "Ir", "Mo", "Ir", "Mo", "Ir", "Mo", "Ir", "Ir", "Mo", "Mo", "Ir", "Mo", "Ir", "Mo", "Ir", "As", "As", "As", "As", "As", "Ga", "In", "In", "In", "In", "As", "As", "As", "As", "As", "In", "In", "Ga", "Ga", "Ga", "Ga", "Ga", "As", "As", "As", "As", "As", "In", "In", "In", "In", "In", "As", "As", "As", "As", "As", "Ga", "Ga", "Ga", "Ga", "Ga", "As", "As", "As", "As", "As", "In", "In", "In", "In", "In", "As", "As", "As", "As", "As", "Ga", "Ga", "Ga", "Ga", "Ga", "As", "As", "As", "As", "As", "In", "In", "In", "In", "In", "As", "As", "As", "As", "As", "Ga", "Ga", "Ga", "In", "Ga", "Ga", "Ga", "As", "As", "As", "As", "As", "Ir", "Ir", "Mo", "Mo", "Mo", "Ir", "Ir", "Ir", "Mo", "Mo", "Ir", "Mo", "Ir", "Mo", "Ir", "Ir", "Mo", "Mo", "Ir", "Mo", "Mo", "Ir", "Ir", "Mo", "Mo", "Mo", "Mo", "Mo", "Mo", "Mo", "Ir", "Ir", "Ir", "Ir", "Ir", "Ir", "Ir", "Ir", "Ir", "Ir", "Ir", "Ir", "Mo", "Mo", "Mo", "Mo", "Mo", "Mo", "Mo", "Mo", "Mo", "Mo", "Mo", "Mo", "Ir", "Ir", "Ir", "Ir", "Ir", "Ir", "Ir", "Ir", "Ir", "Ir", "Ir", "Ir", "Mo", "Mo", "Mo", "Mo", "Mo", "Mo"], "cartesian_positions_angstrom": [[-5.098, 6.272, -15.652], [-4.373, 3.564, -15.669], [-3.0, 8.425, -15.659], [-2.327, 5.57, -15.649], [1.166, 2.208, -15.649], [3.206, 4.22, -15.623], [-10.592, 7.664, -15.615], [-7.86, 6.97, -15.582], [-8.502, 9.772, -15.604], [-5.75, 9.121, -15.603], [0.471, 4.904, -15.573], [-1.592, 2.868, -15.608], [-9.732, 10.949, -13.608], [-3.478, 6.761, -13.555], [-5.588, 4.634, -13.627], [-11.777, 8.845, -13.565], [-0.761, 6.044, -13.516], [-2.764, 4.012, -13.573], [-4.197, 9.502, -13.494], [-6.247, 7.349, -13.491], [0.006, 3.348, -13.461], [2.098, 5.328, -13.409], [-6.958, 10.248, -13.433], [-9.044, 8.138, -13.346], [-2.746, 8.162, -11.532], [-10.757, 7.849, -11.548], [-5.805, 8.906, -11.548], [-1.38, 4.606, -11.523], [1.806, 3.704, -11.458], [-8.769, 9.961, -11.383], [-3.414, 2.473, -11.31], [-4.478, 5.679, -11.328], [-0.221, 1.672, -11.183], [-7.681, 6.855, -11.208], [-8.771, 10.291, -8.759], [-4.519, 6.153, -8.67], [0.5, 6.307, -8.652], [-7.953, 6.325, -8.578], [-0.614, 2.038, -8.621], [-6.27, 10.407, -9.303], [-2.009, 6.447, -9.416], [-8.336, 8.361, -7.233], [-4.033, 4.166, -7.243], [-4.118, 8.288, -7.321], [-0.07, 0.018, -7.378], [0.11, 4.07, -7.416], [-10.442, 8.288, -5.939], [-6.18, 4.126, -5.94], [-6.204, 8.339, -5.928], [2.09, 4.126, -5.917], [-1.948, 4.192, -5.926], [-6.231, 10.385, -4.323], [-2.077, 6.231, -4.323], [-6.231, 6.231, -4.323], [-10.385, 10.385, -4.323], [-2.077, 2.077, -4.323], [-8.308, 6.231, -2.726], [0.0, 6.231, -2.726], [-4.154, 6.231, -2.726], [-8.308, 10.385, -2.726], [0.0, 2.077, -2.726], [-8.308, 8.308, -1.363], [-4.154, 4.154, -1.363], [-4.154, 8.308, -1.363], [0.0, 0.0, -1.363], [0.0, 4.154, -1.363], [-10.385, 8.308, 0.0], [-6.231, 4.154, 0.0], [-6.231, 8.308, 0.0], [2.077, 4.154, 0.0], [-2.077, 4.154, 0.0], [-6.231, 10.385, 1.597], [-2.077, 6.231, 1.597], [-6.231, 6.231, 1.597], [-10.385, 10.385, 1.597], [-2.077, 2.077, 1.597], [-8.308, 6.231, 3.195], [0.0, 6.231, 3.195], [-4.154, 6.231, 3.195], [-8.308, 10.385, 3.195], [0.0, 2.077, 3.195], [-8.308, 8.308, 4.557], [-4.154, 4.154, 4.557], [-4.154, 8.308, 4.557], [0.0, 0.0, 4.557], [0.0, 4.154, 4.557], [-10.402, 8.284, 5.912], [-6.25, 4.087, 5.924], [-6.21, 8.335, 5.93], [2.089, 4.28, 5.926], [-2.073, 4.216, 5.916], [1.946, 2.128, 7.384], [-6.193, 6.201, 7.438], [-6.207, 10.398, 7.581], [-2.174, 2.236, 7.617], [-1.916, 6.218, 7.651], [-8.438, 10.216, 8.951], [-4.194, 5.83, 9.08], [-8.197, 6.302, 9.14], [0.021, 2.289, 9.144], [0.081, 5.747, 9.243], [-4.118, 8.124, 9.754], [3.955, 4.156, 9.811], [0.197, 6.792, 11.444], [-8.506, 9.423, 11.45], [-4.724, 5.521, 11.56], [0.344, 2.695, 11.641], [-7.899, 6.489, 11.661], [2.274, 4.547, 11.662], [-2.462, 7.778, 11.614], [-1.799, 4.607, 11.683], [-11.179, 7.973, 11.758], [-5.605, 8.463, 11.725], [-3.555, 4.348, 13.491], [-6.338, 5.193, 13.56], [-1.489, 6.423, 13.563], [-0.13, 0.924, 13.604], [-4.248, 7.17, 13.599], [1.972, 3.034, 13.658], [-7.685, 10.689, 13.682], [-4.96, 9.958, 13.683], [-7.035, 7.897, 13.706], [1.29, 5.75, 13.696], [-0.798, 3.666, 13.693], [-9.83, 8.552, 13.751], [-2.681, 7.587, 15.716], [-4.738, 5.572, 15.708], [-4.094, 2.749, 15.724], [-11.002, 9.665, 15.785], [-8.882, 11.812, 15.753], [-7.478, 6.265, 15.754], [-5.445, 8.251, 15.77], [-1.987, 4.875, 15.751], [0.809, 4.194, 15.769], [-1.305, 2.032, 15.79], [-8.203, 8.982, 15.807], [-10.265, 6.975, 15.804], [-0.124, 0.942, 17.983], [-9.812, 8.57, 17.984], [1.237, 5.809, 17.959], [-1.494, 6.487, 17.928], [-4.26, 7.17, 17.947], [-7.034, 7.866, 17.972], [1.983, 3.071, 17.93], [-7.709, 10.704, 17.938], [-0.79, 3.775, 17.912], [-3.557, 4.452, 17.892], [-6.312, 5.145, 17.901], [-4.929, 9.988, 17.924], [-10.994, 9.669, 20.115], [-8.216, 8.977, 20.108], [-1.302, 2.061, 20.106], [-4.071, 2.743, 20.092], [-2.677, 7.585, 20.092], [-5.443, 8.277, 20.096], [0.808, 4.177, 20.072], [-8.898, 11.804, 20.08], [-1.977, 4.881, 20.064], [-4.734, 5.562, 20.066], [-7.484, 6.249, 20.065], [-10.277, 6.942, 20.082], [-0.11, 0.953, 22.289], [-9.808, 8.575, 22.281], [1.257, 5.813, 22.289], [-1.485, 6.487, 22.28], [-4.254, 7.191, 22.268], [-7.048, 7.883, 22.278], [1.984, 3.084, 22.266], [-7.712, 10.704, 22.256], [-0.781, 3.773, 22.263], [-3.546, 4.465, 22.243], [-6.318, 5.158, 22.248], [-4.938, 10.009, 22.252], [-10.99, 9.674, 24.459], [-8.228, 8.995, 24.44], [-1.292, 2.054, 24.451], [-4.066, 2.765, 24.439], [-2.677, 7.591, 24.429], [-5.453, 8.291, 24.416], [0.839, 4.185, 24.394], [-8.887, 11.804, 24.412], [-1.959, 4.902, 24.388], [-4.715, 5.564, 24.379], [-7.497, 6.267, 24.377], [-10.276, 6.97, 24.389]]}}, {"contact_face": "(001)", "contact_strains_percent": [6.5, -0.6], "area_angstrom2": 51.8, "formula": "As24Ga13In12Ir28Mo26", "electron_barrier_eV": -0.02, "hole_barrier_eV": 0.54, "interface_energy_J_per_m2": 1.45, "rough_electron_barriers_at_the_semiconductors_upper_and_lower_faces_from_the_field_in_its_middle_eV": [0.13, -0.17], "k_mesh": [6, 4, 1], "largest_force_eV_per_angstrom": 0.11, "relaxation_settled": true, "thickest_mixed_layer_angstrom": 0.1, "contact_atoms": 54, "contact_atoms_over_3.6_angstrom_from_the_semiconductors": 38, "structure_from_the_learned_potential": {"lattice_angstrom": [[4.154, 4.154, 0.0], [-8.308, 4.154, 0.0], [0.259, 0.773, 39.122]], "species": ["Mo", "Mo", "Mo", "Mo", "Ir", "Ir", "Ir", "Ir", "Ir", "Ir", "Ir", "Ir", "In", "Mo", "In", "Mo", "As", "As", "As", "Ga", "As", "Ga", "Ga", "Ga", "As", "As", "As", "In", "In", "In", "As", "As", "As", "Ga", "Ga", "Ga", "As", "As", "As", "In", "In", "In", "As", "As", "As", "Ga", "Ga", "Ga", "As", "As", "As", "In", "In", "In", "As", "As", "As", "Ga", "In", "Ga", "As", "Ga", "As", "Ir", "Ir", "Ir", "Ir", "Mo", "Mo", "Mo", "Mo", "Mo", "Mo", "Mo", "Mo", "Ir", "Ir", "Ir", "Ir", "Ir", "Ir", "Ir", "Ir", "Mo", "Mo", "Mo", "Mo", "Mo", "Mo", "Mo", "Mo", "Ir", "Ir", "Ir", "Ir", "Ir", "Ir", "Ir", "Ir", "Mo", "Mo", "Mo", "Mo"], "cartesian_positions_angstrom": [[-6.598, 4.874, -14.246], [-4.511, 6.965, -14.253], [-1.458, 3.888, -14.25], [0.622, 5.97, -14.254], [1.16, 3.342, -13.64], [-0.887, 1.272, -13.634], [-1.944, 6.459, -13.514], [-4.032, 4.402, -13.498], [-5.579, 5.962, -11.885], [-2.459, 2.817, -11.919], [-3.504, 8.001, -11.867], [-0.378, 4.912, -11.877], [2.219, 4.395, -11.199], [-2.972, 5.361, -11.135], [0.168, 2.302, -11.035], [-5.036, 3.362, -11.151], [-5.031, 5.392, -9.524], [-2.949, 7.368, -9.555], [-2.993, 3.381, -9.477], [-0.55, 5.38, -9.413], [-0.576, 2.137, -8.523], [-4.083, 4.231, -7.313], [0.136, 0.162, -7.374], [-0.018, 4.171, -7.297], [-6.164, 4.133, -5.953], [2.119, 4.111, -6.009], [-2.054, 4.198, -5.884], [-2.077, 6.231, -4.323], [2.077, 2.077, -4.323], [-2.077, 2.077, -4.323], [0.0, 6.231, -2.726], [-4.154, 6.231, -2.726], [0.0, 2.077, -2.726], [-4.154, 4.154, -1.363], [0.0, 0.0, -1.363], [0.0, 4.154, -1.363], [-6.231, 4.154, 0.0], [2.077, 4.154, 0.0], [-2.077, 4.154, 0.0], [-2.077, 6.231, 1.597], [2.077, 2.077, 1.597], [-2.077, 2.077, 1.597], [0.0, 6.231, 3.195], [-4.154, 6.231, 3.195], [0.0, 2.077, 3.195], [-4.154, 4.154, 4.557], [0.0, 0.0, 4.557], [0.0, 4.154, 4.557], [-6.231, 4.327, 5.878], [2.074, 4.084, 5.962], [-2.074, 4.155, 5.951], [-2.094, 6.4, 7.341], [-2.051, 2.018, 7.51], [-6.204, 6.239, 7.751], [-0.079, 6.133, 9.006], [-0.103, 1.578, 9.185], [-3.916, 6.001, 9.171], [-4.083, 7.842, 10.743], [-1.746, 5.06, 10.755], [-3.916, 3.159, 11.122], [-5.646, 4.918, 11.343], [-0.502, 2.294, 11.466], [1.439, 4.128, 11.602], [-2.196, 3.58, 12.921], [-5.303, 6.749, 12.959], [-7.452, 4.627, 12.968], [-0.122, 5.664, 13.028], [-4.807, 4.124, 13.718], [-2.724, 6.204, 13.77], [-1.688, 1.007, 13.808], [0.418, 3.097, 13.839], [-3.21, 2.598, 15.335], [-6.342, 5.665, 15.338], [-1.202, 4.612, 15.349], [-4.281, 7.75, 15.362], [-5.835, 3.079, 16.054], [-3.768, 5.164, 16.058], [1.429, 4.13, 16.093], [-0.64, 2.042, 16.122], [-2.212, 3.608, 17.762], [-5.321, 6.714, 17.759], [-0.131, 5.686, 17.754], [-7.387, 4.638, 17.759], [-2.722, 6.201, 18.493], [-1.682, 1.007, 18.502], [-4.801, 4.12, 18.495], [0.391, 3.085, 18.503], [-1.164, 4.644, 20.103], [-4.283, 7.753, 20.106], [-3.246, 2.56, 20.105], [-6.356, 5.679, 20.106], [-3.762, 5.16, 20.836], [1.431, 4.123, 20.831], [-5.841, 3.084, 20.836], [-0.648, 2.045, 20.829], [-2.206, 3.601, 22.499], [-5.321, 6.719, 22.499], [-0.127, 5.678, 22.497], [-7.4, 4.643, 22.498], [-2.721, 6.198, 23.235], [-1.684, 1.009, 23.269], [-4.802, 4.12, 23.236], [0.39, 3.082, 23.249]]}, "structure_relaxed_in_r2scan": {"lattice_angstrom": [[4.154, 4.154, 0.0], [-8.308, 4.154, 0.0], [0.259, 0.762, 39.052]], "species": ["Mo", "Mo", "Mo", "Mo", "Ir", "Ir", "Ir", "Ir", "Ir", "Ir", "Ir", "Ir", "In", "Mo", "In", "Mo", "As", "As", "As", "Ga", "As", "Ga", "Ga", "Ga", "As", "As", "As", "In", "In", "In", "As", "As", "As", "Ga", "Ga", "Ga", "As", "As", "As", "In", "In", "In", "As", "As", "As", "Ga", "Ga", "Ga", "As", "As", "As", "In", "In", "In", "As", "As", "As", "Ga", "In", "Ga", "As", "Ga", "As", "Ir", "Ir", "Ir", "Ir", "Mo", "Mo", "Mo", "Mo", "Mo", "Mo", "Mo", "Mo", "Ir", "Ir", "Ir", "Ir", "Ir", "Ir", "Ir", "Ir", "Mo", "Mo", "Mo", "Mo", "Mo", "Mo", "Mo", "Mo", "Ir", "Ir", "Ir", "Ir", "Ir", "Ir", "Ir", "Ir", "Mo", "Mo", "Mo", "Mo"], "cartesian_positions_angstrom": [[-6.596, 4.898, -14.225], [-4.538, 6.96, -14.227], [-1.447, 3.897, -14.233], [0.632, 5.975, -14.242], [1.161, 3.343, -13.642], [-0.885, 1.276, -13.64], [-1.952, 6.47, -13.498], [-4.028, 4.404, -13.509], [-5.562, 5.926, -11.893], [-2.476, 2.845, -11.918], [-3.491, 7.996, -11.87], [-0.4, 4.942, -11.886], [2.208, 4.397, -11.229], [-2.954, 5.379, -11.1], [0.154, 2.316, -11.088], [-5.046, 3.354, -11.123], [-5.083, 5.483, -9.486], [-2.996, 7.421, -9.54], [-2.936, 3.346, -9.464], [-0.582, 5.418, -9.425], [-0.548, 2.151, -8.547], [-4.064, 4.231, -7.316], [0.081, 0.19, -7.309], [-0.02, 4.214, -7.337], [-6.174, 4.137, -5.95], [2.1, 4.12, -5.991], [-2.035, 4.186, -5.881], [-2.077, 6.231, -4.323], [2.077, 2.077, -4.323], [-2.077, 2.077, -4.323], [0.0, 6.231, -2.726], [-4.154, 6.231, -2.726], [0.0, 2.077, -2.726], [-4.154, 4.154, -1.363], [0.0, 0.0, -1.363], [0.0, 4.154, -1.363], [-6.231, 4.154, 0.0], [2.077, 4.154, 0.0], [-2.077, 4.154, 0.0], [-2.077, 6.231, 1.597], [2.077, 2.077, 1.597], [-2.077, 2.077, 1.597], [0.0, 6.231, 3.195], [-4.154, 6.231, 3.195], [0.0, 2.077, 3.195], [-4.154, 4.154, 4.557], [0.0, 0.0, 4.557], [0.0, 4.154, 4.557], [-6.233, 4.344, 5.868], [2.075, 4.09, 5.952], [-2.066, 4.169, 5.944], [-2.09, 6.418, 7.345], [-2.033, 2.027, 7.516], [-6.19, 6.249, 7.758], [-0.066, 6.206, 8.993], [-0.081, 1.537, 9.202], [-3.904, 5.943, 9.151], [-4.09, 7.742, 10.796], [-1.644, 4.918, 10.699], [-3.946, 3.154, 11.164], [-5.66, 4.933, 11.336], [-0.55, 2.232, 11.479], [1.432, 4.129, 11.551], [-2.207, 3.595, 12.961], [-5.36, 6.734, 12.99], [-7.445, 4.632, 12.98], [-0.119, 5.648, 13.036], [-4.806, 4.108, 13.727], [-2.713, 6.196, 13.764], [-1.688, 1.02, 13.769], [0.404, 3.089, 13.815], [-3.247, 2.551, 15.356], [-6.344, 5.678, 15.368], [-1.176, 4.647, 15.368], [-4.308, 7.743, 15.348], [-5.849, 3.086, 16.03], [-3.776, 5.155, 16.03], [1.429, 4.129, 16.066], [-0.657, 2.034, 16.071], [-2.213, 3.606, 17.736], [-5.326, 6.71, 17.741], [-0.133, 5.682, 17.747], [-7.401, 4.629, 17.738], [-2.725, 6.198, 18.451], [-1.691, 1.007, 18.464], [-4.812, 4.116, 18.451], [0.386, 3.078, 18.467], [-1.165, 4.634, 20.09], [-4.286, 7.747, 20.095], [-3.233, 2.559, 20.094], [-6.368, 5.67, 20.091], [-3.766, 5.154, 20.784], [1.426, 4.115, 20.778], [-5.843, 3.078, 20.783], [-0.65, 2.038, 20.778], [-2.207, 3.597, 22.47], [-5.317, 6.708, 22.472], [-0.126, 5.675, 22.463], [-7.403, 4.639, 22.472], [-2.715, 6.196, 23.174], [-1.691, 0.999, 23.182], [-4.802, 4.106, 23.181], [0.391, 3.082, 23.162]]}}, {"contact_face": "(010)", "contact_strains_percent": [4.8, -3.6], "area_angstrom2": 86.3, "formula": "As41Ga18In22Ir38Mo32", "electron_barrier_eV": 0.15, "hole_barrier_eV": 0.37, "interface_energy_J_per_m2": 1.38, "rough_electron_barriers_at_the_semiconductors_upper_and_lower_faces_from_the_field_in_its_middle_eV": [0.06, 0.25], "depth_of_the_deepest_atom_whose_bonding_differs_from_the_bulks_angstrom": 4.0, "k_mesh": [4, 4, 1], "largest_force_eV_per_angstrom": 0.105, "relaxation_settled": true, "thickest_mixed_layer_angstrom": 0.4, "contact_atoms": 70, "contact_atoms_over_3.6_angstrom_from_the_semiconductors": 38, "structure_from_the_learned_potential": {"lattice_angstrom": [[4.154, 8.308, 0.0], [-8.308, 4.154, 0.0], [3.849, 0.298, 35.48]], "species": ["Ir", "Ir", "Ir", "Ir", "Ir", "Ir", "Ir", "Ir", "Mo", "Mo", "Mo", "Mo", "Mo", "Mo", "Mo", "Mo", "As", "As", "Ir", "Ir", "Ir", "Ir", "Ir", "Ir", "As", "As", "In", "In", "As", "In", "In", "In", "As", "As", "As", "As", "As", "In", "Ga", "Ga", "Ga", "Ga", "Ga", "As", "As", "As", "As", "As", "In", "In", "In", "In", "In", "As", "As", "As", "As", "As", "Ga", "Ga", "Ga", "Ga", "Ga", "As", "As", "As", "As", "As", "In", "In", "In", "In", "In", "As", "As", "As", "As", "As", "Ga", "Ga", "Ga", "Ga", "Ga", "As", "As", "As", "As", "As", "In", "In", "In", "In", "In", "As", "In", "As", "As", "Ga", "Ga", "As", "As", "Ga", "As", "Ir", "Ir", "Ir", "Ir", "Ir", "Ir", "Ir", "Ir", "Mo", "Mo", "Mo", "Mo", "Mo", "Mo", "Mo", "Mo", "Ir", "Ir", "Ir", "Ir", "Ir", "Ir", "Ir", "Ir", "Mo", "Mo", "Mo", "Mo", "Mo", "Mo", "Mo", "Mo", "Ir", "Ir", "Ir", "Ir", "Ir", "Ir", "Ir", "Ir", "Mo", "Mo", "Mo", "Mo", "Mo", "Mo", "Mo", "Mo"], "cartesian_positions_angstrom": [[-0.291, 1.206, -15.609], [-2.321, 7.403, -15.576], [-4.449, 3.269, -15.621], [1.833, 5.35, -15.578], [-2.711, 10.2, -15.553], [-4.821, 6.054, -15.566], [1.441, 8.139, -15.509], [-0.664, 3.976, -15.514], [-4.406, 8.441, -14.239], [-0.67, 9.011, -14.228], [-6.586, 4.327, -14.317], [-2.448, 2.299, -14.232], [-2.65, 5.147, -14.157], [1.508, 3.088, -14.232], [3.493, 6.965, -14.188], [-0.218, 6.358, -14.112], [-0.427, 1.182, -13.079], [-4.463, 3.42, -13.079], [-2.452, 7.369, -12.827], [-4.906, 5.94, -12.85], [1.844, 5.422, -12.81], [-2.435, 10.289, -12.743], [-0.655, 3.724, -12.722], [1.568, 8.29, -12.692], [-4.158, 8.894, -11.721], [-0.676, 8.474, -11.666], [-1.728, 5.56, -10.953], [-2.063, 2.185, -10.777], [1.561, 3.379, -11.643], [-6.757, 4.345, -11.453], [2.007, 6.753, -10.428], [-2.063, 10.346, -9.906], [-0.064, 6.209, -8.825], [-0.302, 2.047, -8.563], [-3.755, 6.205, -8.715], [-3.933, 2.149, -8.712], [-4.308, 10.414, -8.61], [-6.193, 6.144, -9.385], [-4.068, 4.203, -7.272], [-4.137, 8.272, -7.297], [-0.057, -0.016, -7.191], [-0.016, 4.205, -7.326], [-0.01, 8.28, -7.4], [-6.206, 4.154, -5.938], [2.07, 4.138, -5.95], [2.002, 8.287, -5.904], [-2.036, 4.167, -5.883], [-2.049, 8.332, -5.95], [-2.077, 10.385, -4.323], [-6.231, 6.231, -4.323], [2.077, 6.231, -4.323], [-2.077, 2.077, -4.323], [-2.077, 6.231, -4.323], [-4.154, 2.077, -2.726], [-4.154, 6.231, -2.726], [-4.154, 10.385, -2.726], [0.0, 2.077, -2.726], [0.0, 6.231, -2.726], [-4.154, 4.154, -1.363], [-4.154, 8.308, -1.363], [0.0, 0.0, -1.363], [0.0, 4.154, -1.363], [0.0, 8.308, -1.363], [-6.231, 4.154, 0.0], [2.077, 4.154, 0.0], [2.077, 8.308, 0.0], [-2.077, 4.154, 0.0], [-2.077, 8.308, 0.0], [-2.077, 10.385, 1.597], [-6.231, 6.231, 1.597], [2.077, 6.231, 1.597], [-2.077, 2.077, 1.597], [-2.077, 6.231, 1.597], [-4.154, 2.077, 3.195], [-4.154, 6.231, 3.195], [-4.154, 10.385, 3.195], [0.0, 2.077, 3.195], [0.0, 6.231, 3.195], [-4.154, 4.154, 4.557], [-4.154, 8.308, 4.557], [0.0, 0.0, 4.557], [0.0, 4.154, 4.557], [0.0, 8.308, 4.557], [-6.236, 4.218, 5.871], [2.062, 4.151, 5.952], [2.087, 8.296, 5.946], [-2.064, 4.211, 5.904], [-2.076, 8.198, 6.036], [-1.836, 10.418, 7.408], [-6.937, 6.29, 7.488], [-1.502, 2.103, 7.417], [2.14, 6.227, 7.57], [-2.113, 6.128, 7.811], [-3.646, 2.692, 8.949], [-5.449, 4.883, 9.374], [0.098, 7.004, 9.544], [-3.238, 10.98, 9.681], [2.642, 6.136, 10.23], [-0.587, 9.256, 10.359], [1.397, 3.48, 10.42], [-3.135, 7.443, 10.462], [-2.524, 4.633, 10.354], [-0.98, 1.149, 10.524], [1.48, 7.832, 11.6], [-7.142, 4.203, 11.607], [-0.929, 6.328, 11.662], [-2.666, 9.706, 11.646], [-0.64, 3.475, 11.647], [-3.077, 2.297, 11.638], [-4.587, 5.724, 11.694], [-5.087, 8.431, 11.72], [-6.776, 6.638, 12.961], [1.085, 5.292, 12.972], [-5.13, 3.248, 12.982], [-4.732, 10.844, 12.998], [-0.943, 1.146, 13.031], [-0.57, 8.764, 13.074], [-2.979, 7.408, 13.086], [-2.628, 4.649, 13.097], [1.52, 7.701, 14.367], [-3.033, 2.204, 14.374], [-0.542, 3.548, 14.37], [-2.639, 9.807, 14.385], [-7.205, 4.28, 14.381], [-5.113, 8.441, 14.397], [-4.73, 5.62, 14.405], [-0.951, 6.356, 14.424], [-3.035, 7.404, 15.792], [1.121, 5.309, 15.729], [-5.112, 3.235, 15.73], [-0.957, 1.154, 15.781], [-6.793, 6.676, 15.743], [-2.633, 4.607, 15.754], [-4.714, 10.84, 15.734], [-0.551, 8.765, 15.757], [-5.13, 8.444, 17.165], [-0.955, 6.356, 17.165], [-7.186, 4.27, 17.159], [-3.047, 2.199, 17.15], [-4.723, 5.642, 17.15], [-0.558, 3.552, 17.133], [-2.644, 9.794, 17.151], [1.529, 7.703, 17.146], [-3.039, 7.406, 18.51], [1.127, 5.316, 18.554], [-5.107, 3.24, 18.558], [-0.945, 1.151, 18.498], [-6.804, 6.691, 18.557], [-2.659, 4.601, 18.517], [-4.701, 10.833, 18.576], [-0.549, 8.763, 18.506]]}, "structure_relaxed_in_r2scan": {"lattice_angstrom": [[4.154, 8.308, 0.0], [-8.308, 4.154, 0.0], [3.843, 0.255, 35.455]], "species": ["Ir", "Ir", "Ir", "Ir", "Ir", "Ir", "Ir", "Ir", "Mo", "Mo", "Mo", "Mo", "Mo", "Mo", "Mo", "Mo", "As", "As", "Ir", "Ir", "Ir", "Ir", "Ir", "Ir", "As", "As", "In", "In", "As", "In", "In", "In", "As", "As", "As", "As", "As", "In", "Ga", "Ga", "Ga", "Ga", "Ga", "As", "As", "As", "As", "As", "In", "In", "In", "In", "In", "As", "As", "As", "As", "As", "Ga", "Ga", "Ga", "Ga", "Ga", "As", "As", "As", "As", "As", "In", "In", "In", "In", "In", "As", "As", "As", "As", "As", "Ga", "Ga", "Ga", "Ga", "Ga", "As", "As", "As", "As", "As", "In", "In", "In", "In", "In", "As", "In", "As", "As", "Ga", "Ga", "As", "As", "Ga", "As", "Ir", "Ir", "Ir", "Ir", "Ir", "Ir", "Ir", "Ir", "Mo", "Mo", "Mo", "Mo", "Mo", "Mo", "Mo", "Mo", "Ir", "Ir", "Ir", "Ir", "Ir", "Ir", "Ir", "Ir", "Mo", "Mo", "Mo", "Mo", "Mo", "Mo", "Mo", "Mo", "Ir", "Ir", "Ir", "Ir", "Ir", "Ir", "Ir", "Ir", "Mo", "Mo", "Mo", "Mo", "Mo", "Mo", "Mo", "Mo"], "cartesian_positions_angstrom": [[-0.294, 1.198, -15.587], [-2.319, 7.401, -15.574], [-4.428, 3.3, -15.604], [1.845, 5.34, -15.569], [-2.712, 10.226, -15.553], [-4.836, 6.058, -15.536], [1.418, 8.137, -15.523], [-0.655, 3.983, -15.512], [-4.387, 8.492, -14.208], [-0.673, 9.058, -14.21], [-6.558, 4.32, -14.318], [-2.435, 2.248, -14.275], [-2.66, 5.126, -14.172], [1.493, 3.075, -14.184], [3.487, 7.014, -14.204], [-0.21, 6.374, -14.138], [-0.403, 1.165, -13.059], [-4.453, 3.382, -13.072], [-2.437, 7.366, -12.874], [-4.898, 5.94, -12.853], [1.852, 5.441, -12.844], [-2.519, 10.279, -12.791], [-0.722, 3.692, -12.754], [1.55, 8.317, -12.679], [-4.131, 8.781, -11.647], [-0.661, 8.394, -11.637], [-1.765, 5.524, -10.946], [-2.079, 2.162, -10.745], [1.484, 3.448, -11.623], [-6.701, 4.326, -11.424], [2.016, 6.716, -10.424], [-2.07, 10.273, -9.94], [-0.073, 6.204, -8.819], [-0.282, 2.045, -8.565], [-3.742, 6.221, -8.7], [-3.953, 2.151, -8.695], [-4.302, 10.41, -8.597], [-6.168, 6.182, -9.415], [-4.072, 4.214, -7.273], [-4.136, 8.28, -7.28], [-0.046, -0.014, -7.193], [-0.014, 4.203, -7.321], [-0.017, 8.282, -7.399], [-6.202, 4.157, -5.934], [2.071, 4.135, -5.939], [2.004, 8.292, -5.906], [-2.038, 4.164, -5.882], [-2.051, 8.332, -5.938], [-2.077, 10.385, -4.323], [-6.231, 6.231, -4.323], [2.077, 6.231, -4.323], [-2.077, 2.077, -4.323], [-2.077, 6.231, -4.323], [-4.154, 2.077, -2.726], [-4.154, 6.231, -2.726], [-4.154, 10.385, -2.726], [0.0, 2.077, -2.726], [0.0, 6.231, -2.726], [-4.154, 4.154, -1.363], [-4.154, 8.308, -1.363], [0.0, 0.0, -1.363], [0.0, 4.154, -1.363], [0.0, 8.308, -1.363], [-6.231, 4.154, 0.0], [2.077, 4.154, 0.0], [2.077, 8.308, 0.0], [-2.077, 4.154, 0.0], [-2.077, 8.308, 0.0], [-2.077, 10.385, 1.597], [-6.231, 6.231, 1.597], [2.077, 6.231, 1.597], [-2.077, 2.077, 1.597], [-2.077, 6.231, 1.597], [-4.154, 2.077, 3.195], [-4.154, 6.231, 3.195], [-4.154, 10.385, 3.195], [0.0, 2.077, 3.195], [0.0, 6.231, 3.195], [-4.154, 4.154, 4.557], [-4.154, 8.308, 4.557], [0.0, 0.0, 4.557], [0.0, 4.154, 4.557], [0.0, 8.308, 4.557], [-6.236, 4.273, 5.865], [2.069, 4.155, 5.967], [2.081, 8.332, 5.945], [-2.064, 4.215, 5.9], [-2.072, 8.226, 5.998], [-1.821, 10.454, 7.344], [-6.96, 6.307, 7.52], [-1.5, 2.121, 7.448], [1.991, 6.258, 7.557], [-2.172, 6.174, 7.794], [-3.685, 2.739, 8.901], [-5.609, 4.888, 9.533], [0.041, 6.995, 9.557], [-3.279, 10.86, 9.602], [2.659, 6.128, 10.231], [-0.556, 9.277, 10.345], [1.361, 3.615, 10.42], [-3.191, 7.443, 10.377], [-2.601, 4.546, 10.389], [-0.99, 1.153, 10.501], [1.462, 7.806, 11.6], [-7.338, 4.038, 11.621], [-0.99, 6.263, 11.669], [-2.652, 9.658, 11.622], [-0.638, 3.446, 11.65], [-3.059, 2.26, 11.685], [-4.529, 5.743, 11.742], [-5.07, 8.406, 11.727], [-6.788, 6.537, 12.977], [1.083, 5.295, 13.016], [-5.163, 3.248, 13.013], [-4.782, 10.706, 13.075], [-0.958, 1.151, 13.053], [-0.559, 8.723, 13.095], [-2.965, 7.415, 13.121], [-2.646, 4.557, 13.129], [1.524, 7.654, 14.373], [-3.07, 2.17, 14.395], [-0.522, 3.514, 14.377], [-2.632, 9.759, 14.398], [-7.236, 4.239, 14.39], [-5.138, 8.395, 14.42], [-4.722, 5.575, 14.431], [-0.98, 6.306, 14.436], [-3.039, 7.357, 15.81], [1.118, 5.3, 15.734], [-5.121, 3.213, 15.727], [-0.96, 1.156, 15.786], [-6.803, 6.607, 15.738], [-2.642, 4.55, 15.76], [-4.736, 10.763, 15.764], [-0.57, 8.701, 15.783], [-5.136, 8.398, 17.161], [-0.962, 6.324, 17.165], [-7.209, 4.222, 17.151], [-3.064, 2.147, 17.145], [-4.727, 5.61, 17.141], [-0.57, 3.512, 17.125], [-2.642, 9.748, 17.144], [1.536, 7.681, 17.135], [-3.057, 7.36, 18.498], [1.123, 5.286, 18.554], [-5.115, 3.202, 18.541], [-0.957, 1.14, 18.492], [-6.814, 6.634, 18.53], [-2.666, 4.556, 18.511], [-4.717, 10.768, 18.57], [-0.553, 8.716, 18.502]]}}], "notes_on_the_results": {"notes": ["in cell 1 the two interfaces together are rich in the semiconductor's anions, as the search could choose among a face's endings and add atoms; a real contact with fewer to draw on could have another barrier", "at electron barriers under 0.17 eV the Fermi level is inside r²SCAN's own conduction band, whose electrons may hold the barrier up", "the search could add or remove atoms at the chemical potentials given, as if from a reservoir, and the interface energy includes what that gained; had the two crystals been their only source, with pure elements left over or the alloy's proportions shifted, the same cells would give 1.62 J/m², or less if those elements reacted in turn", "along (001) this ordered alloy is a stack of pure planes, and the search tried only three of each face's four endings, so which parent compound's layer meets the contact, and a surplus of up to a plane, may come from that limit or from only a slight preference", "the calculated gap is 0.2 to 0.4 eV narrower than the measured one"]}, "run_times": ["structure search with the learned potential PET-MAD, 7 runs (103 to 214 atoms): 492 to 1,224 s each on 16 vCPUs (Intel Xeon).", "r²SCAN relaxation in our DFT code, 2 runs (185 to 214 atoms): 200 to 1,210 s each on 60 vCPUs (AMD EPYC).", "r²SCAN single point in our DFT code (214 atoms): 647 s on 60 vCPUs (AMD EPYC).", "r²SCAN single point in our DFT code, 2 runs (151 to 185 atoms): 323 to 433 s each on 60 vCPUs (Intel Xeon).", "r²SCAN relaxation in our DFT code, 2 runs (103 to 151 atoms): 148 to 563 s each on 16 vCPUs (AMD EPYC).", "r²SCAN single point in our DFT code (103 atoms): 295 s on 16 vCPUs (AMD EPYC)."]}